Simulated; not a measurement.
{"formula": "NaCaScCl6", "space_group": "P-31c", "property": "effective masses", "method": {"name": "r²SCAN+rVV10 without spin–orbit coupling or phonons, as the bare bands' conductivity masses, averaged over each edge's carriers at 300 K", "program": "The DFT code and BoltzTraP2 26.3.1"}, "notes": ["A carrier's mass is the harmonic mean over directions.", "The distance to the next band is the least at one k-point, among the states within 0.1 eV of the edge.", "Values are capped at 50 mₑ. A heavier mass is only rough, and the interpolation's noise can make it far too light.", "The remaining notes are on the crystal's structure and ground state.", "The gap of a halide in r²SCAN+rVV10 is typically 25 to 35% too narrow, by our tests."], "caution": "Some of these results are doubtful; see the notes after them.", "structure": {"cell": {"a": 6.701, "c": 11.831}, "sites": [["Na", "2b", 0, 0, 0], ["Ca", "2c", "1/3", "2/3", 0.25], ["Sc", "2d", "2/3", "1/3", 0.25], ["Cl", "12i", 0.0258, 0.3645, 0.6292]], "relaxed_in": "r²SCAN+rVV10", "starting_structure": "a calculated one from the Alexandria database"}, "values": {"electron_mass_mₑ": 11, "electron_masses_by_direction_mₑ": {"in the ab plane": 7.5, "along c": "over 50"}, "electron_density_of_states_mass_mₑ": 20, "effective_density_of_conduction_states_at_300_K_per_cm3": 2.3e+21, "conduction_bottom_at": "L", "distance_to_the_next_conduction_band_eV": 0.0, "hole_mass_mₑ": 2.7, "hole_masses_by_direction_mₑ": {"in the ab plane": 10, "along c": 1.1}, "hole_density_of_states_mass_mₑ": 4.2, "effective_density_of_valence_states_at_300_K_per_cm3": 2.2e+20, "valence_top_at": "Γ", "distance_to_the_next_valence_band_eV": 0.02}, "ground_state": {"method": "r²SCAN+rVV10", "program": "dft", "energy_above_hull_meV_per_atom": 1, "magnetic_order": "none"}, "notes_on_the_results": {"notes": ["Electrons, whose edge lies at L: 7.54 mₑ in the ab plane and 71 along c, with a harmonic mean of 10.7. Their density-of-states mass, with all bands and valleys, is 20.4 mₑ. Two bands meet at the edge, to within 5 meV."], "on_the_method": {"known_error": "We have no test on bands as narrow as its electrons', whose masses depend strongly on the functional, and whose real carriers often hop as small polarons, while in our tests the holes' masses of nine semiconductors were 13% off HSE06's."}}, "run_times": {"this_property": ["r²SCAN+rVV10 single point with band energies, 5 runs (18 atoms, 32 k-points): from 10 s (bands at 24 k-points) to 38 s (bands at 320 k-points) on 16 vCPUs (Intel Xeon), summing to 2.2 min.", "r²SCAN+rVV10 single point with band energies (18 atoms, 32 k-points, bands at 1 k-point): 7 s on 4 vCPUs (AMD EPYC).", "BoltzTraP2, band interpolation and Boltzmann transport (18 atoms, 16 bands, 363 irreducible k-points): 7 s on 4 vCPUs (AMD EPYC).", "Together these used 37 vCPU-minutes."]}}